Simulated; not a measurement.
{"formula": "WSe2", "space_group": "P6_3/mmc", "property": "point defect", "of": {"defect": "Si on W's site"}, "method": {"name": "r²SCAN+rVV10 supercell at one k-point, searched from several starting structures in PBEsol, corrected for its size, and set against HSE06's band edges", "program": "VASP 6.6.1, with our DFT code for the band edges and the permittivity, and pydefect 0.10.1 for the correction", "known_error": "This sort of defect wasn't checked systematically, but donors' levels deeper than 0.1 eV were 0.4 eV from measured ones on average, and anion vacancies' 0.6 eV; formation energies were 0.5 eV off for Schottky and Frenkel pairs, nearly all in halides, and a like calculation of neutral oxygen vacancies was 0.8 eV off."}, "notes": ["Charges from +2 to −2 were calculated, in a supercell of 54 atoms whose images lie 9.9 Å apart. There, at one mean-value k-point, away from Γ, VASP relaxed 24 defect structures with PBEsol, and then, with r²SCAN+rVV10, the best at each charge that the defect held. A relaxation stops, often at its first step in the second functional, once it is predicted to gain under 4 meV more in the first or 8 meV in the second, and that gain is counted. One that runs out of steps may have up to 50 meV left. The size correction (after Kumagai and Oba) uses a static permittivity of 6.4 to 14.6 by axis.", "An electron that might trap itself beside it wasn't sought. Only the nearest neighbours are listed, so longer bonds may be left out.", "The remaining notes are on the crystal's structure and ground state.", "The gap in r²SCAN+rVV10 is typically 20 to 30% too narrow, by our tests."], "caution": "Some of these results are doubtful; see the notes after them.", "structure": {"cell": {"a": 3.3, "c": 13.149}, "sites": [["W", "2c", "1/3", "2/3", 0.25], ["Se", "4f", "1/3", "2/3", 0.6233]], "relaxed_in": "r²SCAN+rVV10", "starting_structure": "a measured one from the Crystallography Open Database"}, "values": {"stable_charges": null, "transition_levels": null, "formation_energy_with_fermi_level_at_valence_band_top_eV": null, "formation_energy_with_fermi_level_in_mid_gap_eV": null}, "ground_state": {"method": "r²SCAN+rVV10", "program": "our DFT code", "energy_above_hull_meV_per_atom": 0, "magnetic_order": "none"}, "notes_on_the_results": {"notes": ["The band edges are HSE06's, by our DFT code, 1.5 eV apart. Aligned by the mean electrostatic potential, HSE06's valence-band top lies 0.18 eV below r²SCAN+rVV10's, and its conduction-band bottom 0.20 eV above r²SCAN+rVV10's, whose gap is 1.12 eV with the supercell's settings. These values leave out spin–orbit coupling, which narrows the ground state's gap by 0.08 eV. Unless it is said below, a deep level stays put while those edges move, so its depth changes by that edge's shift.", "The defect's levels aren't settled, since not every starting structure settled in the search for a distortion that traps a hole there.", "What follows is what came out all the same, and none of it is settled. As the Fermi level rises through the gap, the defect's charge goes from 0 to −1, then −2. (0/−1) lies 0.66 eV above the valence-band top and 0.84 eV below the conduction-band bottom. (−1/−2) lies 1.24 eV above the valence-band top and 0.26 eV below the conduction-band bottom.", "At a charge of 0, it has 5 Se at 2.38 to 2.52 Å and 2 W at 2.84 Å, where W had 6 Se at 2.53 Å (of which 1 Se is now 3.44 Å away), and lies 0.7 Å off the site. At a charge of −1, with one unpaired electron and 59% of the atoms' spin on two W, it has 5 Se at 2.38 to 2.51 Å and 2 W at 2.83 Å, where W had 6 Se at 2.53 Å (of which 1 Se is now 3.42 Å away), and lies 0.7 Å off the site. At a charge of −2, it has 5 Se at 2.37 to 2.47 Å and 2 W at 2.86 Å, where W had 6 Se at 2.53 Å (of which 1 Se is now 3.38 Å away), and lies 0.6 Å off the site.", "At a charge of +2 it can rearrange, but the best such structure that was found misses being stable by 0.46 eV where it comes nearest: it has 6 Se at 2.50 Å, where W had 6 Se at 2.53 Å.", "Formation energy, not settled: 2.96 eV with the Fermi level in mid-gap (3.05 eV at the valence-band top and 1.95 eV at the conduction-band bottom), under the conditions of growth that favour the defect most, with chemical potentials, counted from the elements at 0 K, of −0.22 eV for Si and −0.55 eV for W, in equilibrium with solid SiSe₂ (structure by analogy).", "At a charge of 0 the defect can capture an electron from the conduction-band bottom, which frees 0.84 eV. Its luminescence isn't settled, since its levels aren't, so these numbers are only for information. The atoms then move, by 1.5 amu^½ Å in mass-weighted distance, and give 0.06 eV to phonons, so the emission peaks at 0.77 eV. They relax too little within the cell for the phonons' energy to be told from noise, but by a classical estimate the band is 0.13 eV wide at half its height at 300 K. As it came, that energy is 20 meV, for a Huang–Rhys factor of 3.1, which is only for information. The two states' parabolas cross 2.4 eV up, which is the classical barrier to capture without light. Any error in HSE06's gap passes into these energies.", "That near the conduction-band bottom, and at so high a charge, (−1/−2) may not lie in the gap at all, given the error of the correction for the cell's size. Not every starting structure settled in the search for a distortion that traps a hole at a charge of 0, so a lower state at a charge of +1 may have been missed.", "No functional gave this defect settled charges or levels, so there are none to compare.", "Across a series of dopants on W's site in this crystal, r²SCAN+rVV10, HSE06 and DD-RSH-CAM mostly agree on the trend of the levels that all three give as values. Among 15 dopants, 109 pairs of those levels have the same charges and lie at least 5% of the gap apart in some functional, and all three put 108 of these pairs in the same order. That leaves out any level that one of them doesn't settle, on which they may agree less. On whether a dopant can turn positive, negative, both or neither anywhere in the gap, they agree for 13 of the 15 whose stable charges all three give."]}, "run_times": {"this_property": ["Our DFT code, r²SCAN single point, 2 runs (6 atoms): 4 s (363 k-points) and 6 s (98 k-points) on 4 vCPUs.", "Our DFT code, r²SCAN single point with band energies, 3 runs (6 atoms): from 4 s (98 k-points, bands at 27 k-points) to 15 s (243 k-points, bands at 4 k-points) on 4 vCPUs, summing to 28 s.", "Our DFT code, HSE06 single point with band energies (6 atoms, 128 k-points, bands at 3 k-points): 21 s on 16 vCPUs (AMD EPYC).", "Our DFT code, r²SCAN DFPT Γ-point phonons, permittivity and Born charges with their ground state (6 atoms, 128 k-points, further k-points of its own for the field's response): 44 s on 4 vCPUs (AMD EPYC 9R45).", "pydefect, finite-size charge corrections, 30 runs: 1 to 4 s each on 4 vCPUs (AMD EPYC), summing to 75 s.", "Its runs, timed or not, include those on the perfect crystal, and any on an element, but not those behind its hull of competing phases."]}}